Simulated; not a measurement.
{"what": "The least recoil energy that knocks O off a surface, as in sputtering and in the ion step of plasma atomic layer etching", "surface": "a rearranged form of amorphous Al₂O₃ with F", "kick": "It's given to the O atom, along the outward normal.", "series": "Other records change the material, its ending, the modifier, its coverage, the kicked atoms or the angle.", "method": "Born–Oppenheimer molecular dynamics in plane-wave PAW DFT, with r²SCAN in VASP, a cutoff of 400 eV and no dipole correction. It has Γ alone, Gaussian smearing of 0.08 eV, whose free energy it follows, and the PAW files Al, F, H and O.", "search": "The kicked atoms are given one common velocity, and the rest start still, at 0 K. Velocity Verlet moves them on VASP's forces, with no thermostat and a time step that keeps each move under about 0.1 Å. As bonds stretch, the electrons are solved again from spin-polarised starts, and a lower state is taken. A trial near the threshold then goes back to about where that state became the lower. The energy that it still gains is added to the outward motion of the kicked atoms and their ligands. A trial ends once the leading atom has turned back, or has come clear, with whatever it carries, by 2.5 Å more than the covalent radii's sum and at least 4 Å, or by 0.8 Å less once it's over the whole slab and pulled by under 0.2 eV/Å. One that does neither in 1.6 ps or 700 steps, or that nears the slab's next image, counts as not leaving. One that is clear counts as leaving if it has energy to spare. That is its kinetic energy along the normal, less the binding that remains and the numerical drift of the total energy, of which a hot molecule, or one with atoms that weren't kicked, is charged only its rise's share. The binding comes from the slab and the fragment calculated apart, each neutral and as it stands. Kicks are tried until one that takes it off and one that doesn't lie within 6%. That assumes that a stronger kick never does less, which can fail where the atom runs into others or can take them with it. Where that seemed likely, a weaker kick was tried too.", "limits": "This is one site and one direction, and counts only the first flight. What leaves is taken to be neutral, and the electrons stay in their lowest state that was found. Their total spin is free to change, which a real flight may be too quick for, and would then cost more. There are no vibrations, which would spread the threshold, and no spin–orbit coupling, which would lower it for a heavy open-shell atom. It isn't the ion energy at which sputtering begins, since an ion passes on only part of its energy, and that has to be turned outwards.", "check_against_measurements": "Three thresholds in r²SCAN were checked against electron-beam damage. A threshold's largest part is the energy to free an atom, which was checked by 24 elements' cohesive energies, without zero-point or spin–orbit terms. In r²SCAN those are a mean of 0.36 eV (6%) off, and the differences between elements 0.51 eV (25%), of which 94% have the right sign. The three thresholds meet the marks that were set beforehand, and those differences miss theirs, of 20%. Neither check has a surface of this sort, so it's unchecked.", "slab": "Al₃₆F₈H₆O₅₃, over 111 Å². The slab was cut from a glass that the learned potential PET-MAD-S 1.6 quenched from the melt, and that r²SCAN+rVV10 relaxed to zero stress. Its lower part is held, and carries three split water molecules. That potential placed the water, and annealed the slab, and r²SCAN+rVV10 then chose among several forms. The top's F atoms took the places of the hydroxyls from four split water molecules. This is one patch of 1.1 nm² of one glass, whose sites differ from each other and from other patches'. All that, and any count in its name, describes the surface as it was first made. A further search with nothing added, on learned potentials and then in DFT, found a rearranged form, which is the start here. Its energy against the first, in eV a cell, is -1.16 in r²SCAN+rVV10, -1.45 in RPBE and -1.20 in rev-vdW-DF2. Back bonds broken: 5 Al–O and 3 Al–F. New ones: 3 Al–F and 3 Al–O. Some F has gone into the slab, down to 3.6 Å under its top cation. A real surface needn't have this form. Its lattice is r²SCAN+rVV10's, from our DFT code. Its free atoms were relaxed in r²SCAN in VASP, to a largest force of 0.04 eV/Å.", "threshold_in_r²SCAN": {"eV": 12.4, "between_eV": [12.16, 12.66], "found": "as the middle of those two kicks, to within 2.0%", "the_O_leaves_just_above_it_as": "O", "ratio_to_the_frozen_removal_energy": 1.24}, "the_kicked_atoms": {"about": "In r²SCAN, before the kick. Bonds are judged by distance, up to 1.25 times the covalent radii's sum, but none is counted between a compound's cations, and only one for an H on a non-metal. Bader's charges scatter by about 0.1 e between like atoms.", "kicked_mass_Da": 16.0, "depth_of_the_O_under_the_highest_atom_Å": 1.41, "bonds_to_the_rest_Å": {"O–Al": [1.78, 1.8, 1.82]}, "Bader_charges_e": {"the_kicked_O": -1.65, "mean_of_the_atoms_that_hold_it": {"Al": 2.49}}, "the_slab's_gap_on_these_k_points_eV": 4.74}, "frozen_removal_energy": {"about": "The energy to take the kicked atoms far away with every atom frozen, theirs and the slab's, as single points on the r²SCAN structure. The slab and the free atoms are each neutral, and each the lowest that a few starting spins led to. The other methods start from r²SCAN's electronic states, and only rVV10 has long-range dispersion. Nothing relaxes, so it's more than a desorption energy.", "eV": {"r²SCAN": 10.0, "r²SCAN+rVV10": 10.06, "PBEsol": 10.06, "RPBE": 9.15, "HSE06": 9.61}, "the_methods": "agree that it costs energy", "spread_eV": 0.91, "spread_%_of_r²SCAN's": 9.1, "moments_in_r²SCAN_μB": {"free O": 2, "the slab that is left": 0.0}}, "trials_in_r²SCAN": [{"kick_eV": 12.16, "outcome": "the O turned back", "after_fs": 100, "steps_calculated": 55, "highest_rise_Å": 3.34, "gained_by_changes_of_spin_state_eV": 0.06, "drift_of_the_total_energy_%_of_the_kick": 1.1}, {"kick_eV": 12.66, "outcome": "O leaves", "after_fs": 69, "steps_calculated": 50, "highest_rise_Å": 3.91, "kinetic_energy_along_the_normal_eV": 0.86, "binding_that_remains_eV": 0.11, "spare_eV": 0.63, "gained_by_changes_of_spin_state_eV": 0.02, "drift_of_the_total_energy_%_of_the_kick": 0.9}, {"kick_eV": 13.19, "outcome": "O leaves", "after_fs": 58, "steps_calculated": 49, "highest_rise_Å": 3.87, "kinetic_energy_along_the_normal_eV": 1.69, "binding_that_remains_eV": 0.09, "spare_eV": 1.48, "gained_by_changes_of_spin_state_eV": 0.07, "drift_of_the_total_energy_%_of_the_kick": 0.9}, {"kick_eV": 14.3, "outcome": "O leaves", "after_fs": 46, "steps_calculated": 47, "highest_rise_Å": 3.73, "kinetic_energy_along_the_normal_eV": 3.13, "binding_that_remains_eV": 0.07, "spare_eV": 2.95, "gained_by_changes_of_spin_state_eV": 0.14, "drift_of_the_total_energy_%_of_the_kick": 0.7}], "the_slowest_flight_that_left": {"about": "In r²SCAN, after the kick of 12.66 eV. The rise, the kinetic energy and the pull are along the normal, for the centre of mass of the kicked atoms with any ligands that hung on them, less any that have broken away. Their moment is that within the PAW spheres, which hold only part of it.", "columns": ["fs", "rise_Å", "kinetic_energy_eV", "the_cell's_potential_energy_eV", "pull_back_eV_per_Å", "moment_μB"], "rows": [[4.42, 0.54, 11.53, 1.16, 4.32, 0.0], [9.28, 1.07, 8.29, 4.25, 7.31, 0.0], [14.21, 1.51, 5.04, 7.1, 7.13, 0.0], [22.33, 2.03, 2.52, 9.13, 1.65, 1.17], [32.73, 2.55, 1.74, 9.94, 1.26, 1.33], [44.97, 3.07, 1.25, 10.73, 0.7, 1.43], [58.94, 3.57, 0.96, 11.19, 0.45, 1.46]], "hardest_pull_eV_per_Å": 7.54, "at_a_rise_of_Å": 1.25, "as_O_comes_clear": {"angle_from_the_normal_deg": 22, "kinetic_energy_of_its_sideways_motion_eV": 0.14, "kinetic_energy_of_the_slab_eV": 0.56, "largest_move_of_an_atom_of_the_slab_Å": 0.53}}, "least_energy_of_a_particle_that_could_give_the_kick": {"about": "By the kinematics of one elastic head-on collision, from the r²SCAN threshold. They hold only for one direct hit from behind the atom, as by an electron that has crossed a thin foil, and aren't thresholds for a plasma's ions.", "an_ion_eV": {"He": 19.4, "Ne": 12.6, "Ar": 15.2, "Kr": 23.0, "Xe": 32.0}, "an_electron_keV": 83.6}, "tests_of_the_method": {"The frozen removal energy in r²SCAN on a shifted 2×2 mesh": {"eV": 10.04, "difference_eV": 0.03, "difference_%": 0.3}}, "structure": {"about": "In Å, with atoms counted from 0.", "cell": [[10.363, 0.0, 0.0], [-0.074, 10.699, 0.0], [0.0, 0.0, 25.4]], "symbols": ["Al", "Al", "O", "O", "O", "Al", "O", "Al", "O", "O", "O", "Al", "O", "O", "O", "Al", "O", "Al", "Al", "Al", "Al", "O", "O", "O", "O", "Al", "O", "O", "O", "Al", "O", "Al", "O", "Al", "Al", "O", "O", "O", "O", "Al", "O", "O", "Al", "O", "H", "H", "O", "H", "H", "O", "H", "H", "Al", "Al", "O", "O", "O", "O", "O", "Al", "O", "Al", "Al", "O", "O", "Al", "O", "Al", "O", "Al", "Al", "O", "Al", "O", "Al", "O", "O", "Al", "Al", "O", "Al", "O", "O", "O", "Al", "O", "Al", "Al", "O", "O", "Al", "Al", "O", "O", "O", "F", "F", "F", "F", "F", "F", "F", "F"], "positions": [[1.776, 5.05, 4.104], [1.059, 2.227, 4.485], [7.309, 9.059, 3.923], [9.895, 2.857, 3.856], [2.843, 6.349, 4.106], [8.641, 10.293, 4.097], [2.407, 3.369, 4.13], [9.449, 4.684, 4.081], [7.394, 1.112, 4.008], [9.609, 8.793, 4.656], [0.419, 4.942, 5.326], [3.141, 7.388, 5.432], [5.21, 2.731, 4.013], [3.776, 9.044, 5.201], [1.708, 0.529, 4.281], [8.071, 7.672, 4.858], [9.387, 0.712, 5.424], [8.473, 2.212, 4.85], [3.864, 3.176, 5.336], [5.698, 9.097, 4.78], [2.936, 10.63, 5.5], [1.593, 7.613, 6.329], [4.031, 1.361, 5.509], [7.882, 4.029, 4.639], [8.667, 6.339, 3.703], [10.305, 8.272, 6.16], [9.011, 7.104, 6.36], [6.329, 7.542, 5.528], [4.096, 6.629, 6.674], [0.954, 4.024, 6.782], [0.801, 2.328, 6.245], [0.226, 0.58, 6.739], [2.728, 4.054, 6.619], [5.694, 1.061, 4.626], [6.879, 4.149, 6.114], [1.936, 10.629, 6.955], [9.971, 9.604, 7.252], [5.972, 10.427, 5.972], [5.134, 4.168, 6.174], [5.875, 6.843, 7.183], [7.274, 5.504, 7.122], [7.605, 2.534, 6.503], [4.009, 4.947, 7.604], [0.467, 5.129, 2.828], [0.559, 4.656, 2.0], [9.216, 6.821, 3.071], [5.081, 10.394, 3.52], [5.632, 10.403, 2.731], [5.85, 3.325, 3.611], [9.748, 10.666, 2.761], [9.607, 0.713, 2.198], [1.074, 0.032, 3.696], [8.891, 5.938, 7.686], [1.949, 7.225, 8.035], [10.119, 4.625, 7.927], [5.207, 5.763, 8.671], [2.472, 5.643, 8.563], [9.887, 1.321, 8.223], [0.261, 7.442, 8.69], [5.952, 10.183, 7.724], [2.327, 1.406, 9.437], [9.736, 4.351, 9.748], [2.55, 10.398, 8.685], [8.641, 5.891, 9.496], [2.71, 8.535, 8.901], [10.032, 9.144, 8.902], [6.325, 8.404, 8.232], [8.185, 1.786, 8.0], [0.599, 5.505, 10.536], [5.814, 2.834, 11.829], [0.463, 1.204, 9.764], [4.432, 10.56, 8.654], [5.068, 5.817, 10.424], [0.86, 10.187, 9.584], [3.581, 2.547, 9.855], [3.339, 4.043, 10.67], [8.795, 8.553, 10.0], [7.004, 8.412, 9.936], [2.828, 8.298, 10.676], [7.217, 0.479, 8.469], [8.932, 2.544, 12.015], [3.487, 6.651, 10.887], [9.433, 1.133, 10.956], [6.472, 6.938, 10.762], [2.317, 5.364, 10.32], [6.113, 4.517, 11.19], [4.944, -0.034, 10.424], [7.846, 10.913, 11.475], [4.881, 1.727, 10.744], [6.495, 9.962, 10.719], [9.962, 7.014, 10.425], [7.644, 5.523, 11.054], [8.774, 4.119, 11.288], [7.282, 1.835, 12.006], [3.63, 9.714, 11.137], [8.88, 6.652, 11.841], [1.113, 7.953, 11.174], [9.795, 2.575, 13.418], [4.32, 3.224, 8.436], [5.055, 3.026, 13.286], [8.34, 9.924, 12.709], [8.274, 3.189, 9.05], [10.861, 3.005, 10.037]], "held_atoms": [0, 1, 2, 3, 4, 5, 6, 7, 8, 9, 10, 11, 12, 13, 14, 15, 16, 17, 18, 19, 20, 21, 22, 23, 24, 25, 26, 27, 28, 29, 30, 31, 32, 33, 34, 35, 36, 37, 38, 39, 40, 41, 42, 43, 44, 45, 46, 47, 48, 49, 50, 51], "kicked_atoms": [93], "direction_of_the_kick": [0, 0, 1], "moves_of_over_0.2_Å_by_the_end_of_the_trial_at_12.66_eV": {"Al 69": [0.0, 0.11, 0.25], "Al 80": [-0.15, 0.13, 0.49], "O 82": [-0.33, 0.13, 0.3], "Al 87": [0.04, -0.18, 0.27], "O 88": [0.14, 0.02, 0.17], "O 93": [0.55, 0.31, 3.91], "F 97": [0.38, 0.09, -0.04], "F 99": [-0.3, 0.09, 0.03], "F 100": [0.08, -0.3, 0.13]}}, "run_times": ["r²SCAN relaxation in VASP (103 atoms): 289 s on 32 vCPUs (Intel Xeon).", "single point in VASP (r²SCAN), 7 runs (102 to 103 atoms): 47 to 302 s each on 32 vCPUs (AMD EPYC, Intel Xeon).", "single points of a free atom or molecule in VASP, in several spin states (r²SCAN) (1 atoms): 37 s on 16 vCPUs (AMD EPYC).", "a leg of a r²SCAN trajectory in VASP, 4 runs (103 atoms): 2,112 to 4,850 s each on 32 vCPUs (AMD EPYC).", "single points in VASP (r²SCAN, r²SCAN+rVV10, PBEsol, RPBE), 2 runs (102 to 103 atoms): 62 to 120 s each on 32 vCPUs (Intel Xeon).", "single points of a free atom or molecule in VASP, in several spin states (r²SCAN, r²SCAN+rVV10, PBEsol, RPBE) (1 atoms): 45 s on 16 vCPUs (AMD EPYC).", "r²SCAN single point in VASP, with Bader's charges by critic2 (103 atoms): 87 s on 32 vCPUs (AMD EPYC).", "single points in VASP (r²SCAN, HSE06), 2 runs (102 to 103 atoms): 308 to 375 s each on 32 vCPUs (Intel Xeon).", "single points of a free atom or molecule in VASP, in several spin states (r²SCAN, HSE06) (1 atoms): 55 s on 16 vCPUs (AMD EPYC)."]}